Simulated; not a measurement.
{"step": "AlH2(Me-amd)* → AlH(Me-amd)* + H*", "abbreviations": {"Me-amd": "N,N'-dimethylacetamidinate, C4H9N2"}, "face": "RuAl(110)", "about": "Part of a network of reactions for the thermal atomic layer deposition of RuAl on itself. The slab was cut from the crystal at rev-vdW-DF2's lattice (a = 2.993 Å), and is 6.3 Å thick, with its lowest 50% of atoms held and Al and Ru outermost. In rev-vdW-DF2 its surface energy is 42% above that of the lowest face that was tried, (100), at chemical potentials midway between those of the film's equilibria with its two neighbouring solids. In rev-vdW-DF2's tests of this slab with Cl, CO and an adatom, a finer k-mesh than the energies' moved an energy of adsorption by up to 0.007 eV (0.4%), a wider cell (where the site was the same) by 0.01 eV (0.6%), and more held layers by 0.05 eV (2.7%), where the percentages are of those energies' mean size. The clean slab has no moment in rev-vdW-DF2, but r²SCAN+rVV10 has a magnetic state that is 1 meV an atom lower, which isn't used.", "method": "Plane-wave PAW DFT in our DFT code. rev-vdW-DF2 made the structures and vibrations, from starts that learned potentials proposed, and r²SCAN+rVV10, optB88-vdW and RPBE are single points on those structures. optB88-vdW is close kin to rev-vdW-DF2, so their agreement shows little, and RPBE has no dispersion, so it binds large fragments too weakly. A star marks what is adsorbed. Each fragment is alone in its cell on a clean face, where a film that grows is crowded and rough. Energies are electronic, with no zero-point energy unless they say so. The slab is Al32Ru32, with its lowest 32 atoms held, in a cell of 1.01 nm² by 25 Å, with a dipole correction. Its k-mesh is 2×2 shifted for structures and 3×3 for energies, which are extrapolated from a Gaussian smearing of 0.2 eV. Each energy had a search for lower electronic states. rev-vdW-DF2's also tested for a magnet, and the other methods have spin only where it found one. Wavenumbers are with the slab held still, so by the reduced mass the stretch of a bond to one of its atoms is too low, by up to about half where that atom is much the lighter. Reactants and products are each at their lowest found, and apart, from runs that aren't among those timed here. Free molecules and solids were relaxed in rev-vdW-DF2 too, in cells and meshes of their own, and each method has one cutoff for them and the slab. Atoms count as bonded within 1.22 times the sum of their covalent radii plus 0.1 Å, and hollows of different stacking aren't told apart.", "search": "The learned potential PET-MAD began 18 scans and 40 guesses with the bonds half made, and refined the lowest, which it also tried at 24 other places. Another learned potential climbed from 32 copies of the lowest tops. DFT tried 2 of the lowest paths, and a lower one may exist. Moves between sites and conformers are taken to be faster than the step. One calculator jumped between all these structures, which is the likely cause of any warning on its trajectory's energy.", "known_errors": ["Against 15 barriers of small molecules on Ru, Rh, Ir and NiAl, derived from measurements (three are those of functionals that match molecular beams, one of them RPBE), the mean absolute error was 0.41 eV (46% of the mean size) in rev-vdW-DF2, 0.50 (55%) in r²SCAN+rVV10, 0.35 (39%) in optB88-vdW and 0.16 (18%) in RPBE. On average rev-vdW-DF2 put the 7 from the gas 0.56 eV (77%) too low, the 5 splittings on the surface 0.29 eV (31%) too low and the 3 recombinations 0.28 eV (22%) too high. In rev-vdW-DF2, 29 differences between them of over 0.2 eV (0.87 on average) were 58% off, and 86% had the right sign. So rev-vdW-DF2 missed our pass mark (0.2 eV and 25%, with differences under 50% off and 85% right in sign). RPBE met it. Trends between faces are barely tested. No measured case had a halogen, a precursor or a large ligand, or was on Mo or a silicide.", "In all 26 whole reactions that were checked against tabulated enthalpies (of metal halides, carbonyls and RuO₄), all four methods put the way from the gaseous precursor to the film too far uphill, by a mean 1.6 to 1.9 eV a molecule (47% to 57% of the mean size). Their spread doesn't show this error, and how it's shared among the steps is unknown.", "A random 162 steps were searched again on PET-MAD alone, about three times as hard and from another seed. In rev-vdW-DF2 its top was over 0.1 eV lower (about 14% of a typical barrier) in 24, and that much higher in 11. Only 10 of the lower ones were converged saddles that lead to the products, and those were at most 0.5 eV lower.", "As a test of the program alone, VASP made r²SCAN+rVV10 single points on the same structures for 1099 steps of smaller fragments without spin. Its barriers differed from our DFT code's by a mean 0.004 eV (0.6% of their mean size), and by at most 0.03."], "outcome": "The top is a saddle that was converged on DFT's forces, with a negative curvature along its mode. DFT relaxations from its two sides gave the structures before and after it. Those could stop at 0.05 eV/Å, so either may be a shelf and no true minimum.", "top_above_the_reactants_eV": {"rev-vdW-DF2": 0.06, "r²SCAN+rVV10": 0.06, "optB88-vdW": 0.07, "RPBE": 0.08, "range": "0.02 eV, of values near zero (0.01 eV without RPBE)"}, "top_above_the_free_molecule_eV": {"rev-vdW-DF2": -3.88, "r²SCAN+rVV10": -4.36, "optB88-vdW": -3.75, "RPBE": -2.98, "range": "1.38 eV, 37% of their mean size (0.61 eV without RPBE)", "signs": "agree"}, "reaction_energy_eV": {"rev-vdW-DF2": 0.08, "r²SCAN+rVV10": 0.04, "optB88-vdW": 0.09, "RPBE": 0.14, "range": "0.10 eV, of values near zero (0.05 eV without RPBE)", "signs": "agree"}, "rates": {"about": "By transition-state theory, at kT/h over the highest in free energy of the top and the two sides, with no tunnelling, diffusion or count of equivalent paths. Where two fragments meet, a constant is per site, and is to be multiplied by both coverages. The adsorbate's atoms vibrate harmonically on a rigid slab, with imaginary modes and those under 50 cm⁻¹ raised to that, which understates the entropy of what is loosely bound.", "°C": [200, 300, 400], "forward": {"rev-vdW-DF2_zero_point_change_to_the_top_eV": -0.05, "rev-vdW-DF2_prefactor_over_the_top_at_300_°C_per_s": "1.4e+13", "log10_rate_constant_per_s": {"rev-vdW-DF2": [12.1, 12.3, 12.4], "r²SCAN+rVV10": [12.5, 12.6, 12.7], "optB88-vdW": [12.0, 12.2, 12.4], "RPBE": [11.4, 11.8, 12.0], "range": [1.1, 0.8, 0.7], "range_without_RPBE": [0.5, 0.4, 0.3]}}, "backward": "In every method its free energy only falls, so it's at the theory's ceiling of kT/h, about 1e13 per s.", "from_the_gas": {"about": "Of an ideal gas that is trapped at every collision, and then either leaves or takes this step, on 15 sites a nm².", "collisions_per_site_and_s_at_10_Pa": [7600.0, 6900.0, 6300.0], "log10_chance_per_collision": {"rev-vdW-DF2": [0.0, 0.0, 0.0], "r²SCAN+rVV10": [0.0, 0.0, 0.0], "optB88-vdW": [0.0, 0.0, 0.0], "RPBE": [0.0, 0.0, 0.0], "range": [0.0, 0.0, 0.0], "range_without_RPBE": [0.0, 0.0, 0.0]}}}, "in_rev-vdW-DF2": {"apart": {"AlH2(Me-amd)*": "Al to 2 Al and 2 Ru; H to 1 Ru (×2)", "AlH(Me-amd)*": "Al to 2 Al and 2 Ru; H to 1 Ru", "H*": "H to 2 Ru"}, "along_the_path": {"before": {"eV_against_the_top_on_the_structures_mesh": -0.05, "parting_Al1–H17_Å": 1.97, "bonded": "Al to 2 Al and 2 Ru; H to 1 Ru (×2)"}, "top": {"eV_against_the_top_on_the_structures_mesh": 0.0, "parting_Al1–H17_Å": 2.46, "bonded": "Al to 2 Al and 2 Ru; H to 1 Ru (×2)"}, "after": {"eV_against_the_top_on_the_structures_mesh": -0.09, "parting_Al1–H17_Å": 3.06, "bonded": "Al to 2 Al and 2 Ru; H to 2 Ru; H to 1 Ru"}}, "at_the_top": {"bonds_to_the_slab_Å": {"Al1–Ru(s)": [2.47, 2.5], "Al1–Al(s)": [2.91, 2.95], "H17–Ru(s)": [1.67], "H18–Ru(s)": [1.68]}, "own_bonds_Å": {"Al1–N6": 1.93, "C2–N6": 1.44, "Al1–C7": 2.35, "N6–C7": 1.34, "C7–C8": 1.5, "Al1–N12": 1.93, "C7–N12": 1.34, "N12–C13": 1.44, "Al1–H18": 1.94}, "bader_charge_e": 0.66, "bader_charges_e": {"Al1": 2.12, "C2": 0.37, "N6": -1.36, "C7": 0.98, "C8": 0.01, "N12": -1.36, "C13": 0.37}, "work_function_eV": {"clean": 4.91, "with_it": 3.54}, "d_band_centre_of_the_bonded_atoms_when_clean_eV": -0.83, "largest_move_of_a_slab_atom_Å": 0.14, "wavenumbers_cm-1": "414i 22 28 34 40 75 88 108 116 133 158 191 203 251 258 278 300 329 505 558 581 589 730 800 937 1010 1067 1084 1103 1125 1139 1254 1347 1383 1403 1416 1427 1439 1442 1442 1446 1498 1513 1713 1722 2888 2892 2935 2937 2950 2979 2991 3016 3051", "structure_Å": "Al1 0.00 0.00 2.01; C2 -1.93 1.67 3.97; H3 -1.57 2.62 4.40; H4 -2.59 1.18 4.71; H5 -2.55 1.91 3.09; N6 -0.85 0.81 3.54; C7 0.14 0.37 4.33; C8 0.31 0.73 5.77; H9 0.94 0.00 6.29; H10 0.79 1.71 5.85; H11 -0.67 0.80 6.27; N12 0.99 -0.39 3.62; C13 2.24 -0.92 4.11; H14 2.72 -1.49 3.30; H15 2.95 -0.12 4.40; H16 2.10 -1.60 4.96; H17 1.38 1.97 1.46; H18 -1.07 -1.60 1.75; Al(s) -1.72 1.13 -0.05; Al(s) 1.69 -1.29 -0.03; Ru(s) -0.90 -1.35 0.10; Ru(s) 0.90 1.21 0.05"}}, "notes": ["No barrier was sought between the gas and its adsorbed state.", "In RPBE the top lies below the reactants or the products, so the barrier is only the rise to the higher of those."], "run_times": ["a search for a fragment's poses with the learned potential PET-MAD (82 atoms): 904 s on 16 vCPUs (Intel Xeon).", "a search for a step's saddles with the learned potential PET-MAD (82 atoms): 343 s on 16 vCPUs (AMD EPYC).", "rev-vdW-DF2 search for a saddle and its ends in our DFT code, with the learned potential PET-MAD choosing the steps, 2 runs (82 atoms): 208 to 268 s each on 16 vCPUs (AMD EPYC).", "rev-vdW-DF2 relaxation of a slab in our DFT code (64 atoms): 22 s on 16 vCPUs (AMD EPYC).", "rev-vdW-DF2 single point on a slab in our DFT code, with a search for lower electronic states, 3 runs (64 to 82 atoms): 15 to 615 s each on 16 vCPUs (AMD EPYC, Intel Xeon).", "r²SCAN+rVV10 single point on a slab in our DFT code, with a search for lower electronic states, 2 runs (64 to 82 atoms): 139 to 202 s each on 16 vCPUs (Intel Xeon).", "optB88-vdW single point on a slab in our DFT code, with a search for lower electronic states, 2 runs (64 to 82 atoms): 29 to 54 s each on 16 vCPUs (AMD EPYC, Intel Xeon).", "RPBE single point on a slab in our DFT code, with a search for lower electronic states, 2 runs (64 to 82 atoms): 24 to 41 s each on 16 vCPUs (AMD EPYC, Intel Xeon).", "searches for saddles and their ends with a learned potential, and not DFT (82 atoms): 44 s on one shared H100.", "rev-vdW-DF2 force constants of an adsorbate by finite differences in our DFT code, 3 runs (82 atoms): 365 to 567 s each on 16 vCPUs (AMD EPYC, Intel Xeon)."]}